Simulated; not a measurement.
{"series": "Core levels of the products of the adsorption of SiH2Cl2 on Si(100)", "what_changes": "how the surface is ended", "about": "These values are gathered from the members' own records, and the series may have further members that aren't given here. A pair of members is compared in the methods that have both. The methods disagree on it if two put it in opposite orders, each by more than any stated margin, and it's otherwise too close to tell if one is within that margin. Signs are counted likewise. A percentage is null where the mean size is within the margin. Agreement between methods doesn't show that they're right.", "quantities": [{"quantity": "Si 2p3/2 binding energy from the clean face's vacuum level, in eV", "methods_and_checks": ["Plane-wave PAW DFT in VASP 6.6.1, as the difference of total energies with and without a core hole, corrected on a surface for the hole's periodic images. Each functional takes the same structure, which r²SCAN+rVV10 in our DFT code relaxed, mostly from a learned potential's proposal. Each element's binding energies are tied to one measured line, so the functionals' agreement on their size shows little, and it's their changes between members that test them. The runs have a frozen core, and on our test molecules r²SCAN's 2p shifts of Al, Si, P and S were on average 6 to 7% larger than all-electron PySCF's, by up to 0.6 eV, and some metals' were off by as large a share or more. A small shift whose initial- and final-state parts nearly cancel can be off by a larger one. A member with unlike atoms of an element gives the sort that its note names. Unless the quantity names an element, that atom can be of another element from one member to the next, as the one that binds comes first. Outside metals each face has its own zero, its vacuum level, so a change of binding energy between faces includes that of their potentials, and spectra wouldn't show it as it stands. Members can differ in their site and coverage, and their own records have the known errors."], "members": [{"member": "bare Si(100), with buckled dimers (p(2×2))", "note": "2p3/2 of Si in ClH2Si, bonded to 2 H and Cl, and to Si of the surface; its sort is unchecked against measurements", "r²SCAN": 106.03, "HSE06": 106.06, "PBEsol": 105.91}, {"member": "Si(100)-(2×1), with one NH₂ and one H on each dimer, and every NH₂ on the same side of the row", "note": "2p3/2 of Si in ClH2Si, bonded to 2 H and Cl, and to N of the surface; its sort is unchecked against measurements", "r²SCAN": 106.16, "HSE06": 106.22, "PBEsol": 106.03}], "agreement": {"margin": 0.1, "all methods": {"on_each_member's_sign": {"agree": 2, "disagree": 0}, "on_each_pair's_order": {"agree": 1, "disagree": 0}}, "HSE06 against r²SCAN": {"on_each_member's_sign": {"agree": 2, "disagree": 0}, "on_each_pair's_order": {"agree": 1, "disagree": 0}, "mean_difference": 0.045, "mean_absolute_difference_as_percent_of_the_mean_size": 0.0, "mean_absolute_difference_in_changes_between_members_as_percent_of_their_mean_size": 23.1}, "PBEsol against r²SCAN": {"on_each_member's_sign": {"agree": 2, "disagree": 0}, "on_each_pair's_order": {"agree": 1, "disagree": 0}, "mean_difference": -0.125, "mean_absolute_difference_as_percent_of_the_mean_size": 0.1, "mean_absolute_difference_in_changes_between_members_as_percent_of_their_mean_size": 7.7}}}, {"quantity": "shift from free SiH2Cl2's Si bonded to 2 H and 2 Cl, in eV", "methods_and_checks": ["Plane-wave PAW DFT in VASP 6.6.1, as the difference of total energies with and without a core hole, corrected on a surface for the hole's periodic images. Each functional takes the same structure, which r²SCAN+rVV10 in our DFT code relaxed, mostly from a learned potential's proposal. Each element's binding energies are tied to one measured line, so the functionals' agreement on their size shows little, and it's their changes between members that test them. The runs have a frozen core, and on our test molecules r²SCAN's 2p shifts of Al, Si, P and S were on average 6 to 7% larger than all-electron PySCF's, by up to 0.6 eV, and some metals' were off by as large a share or more. A small shift whose initial- and final-state parts nearly cancel can be off by a larger one. A member with unlike atoms of an element gives the sort that its note names. Unless the quantity names an element, that atom can be of another element from one member to the next, as the one that binds comes first. Outside metals each face has its own zero, its vacuum level, so a change of binding energy between faces includes that of their potentials, and spectra wouldn't show it as it stands. Members can differ in their site and coverage, and their own records have the known errors."], "members": [{"member": "bare Si(100), with buckled dimers (p(2×2))", "note": "2p3/2 of Si in ClH2Si, bonded to 2 H and Cl, and to Si of the surface; counted from free SiH2Cl2's Si bonded to 2 H and 2 Cl; its sort is unchecked against measurements", "r²SCAN": -2.82, "HSE06": -2.83, "PBEsol": -2.82}, {"member": "Si(100)-(2×1), with one NH₂ and one H on each dimer, and every NH₂ on the same side of the row", "note": "2p3/2 of Si in ClH2Si, bonded to 2 H and Cl, and to N of the surface; counted from free SiH2Cl2's Si bonded to 2 H and 2 Cl; its sort is unchecked against measurements", "r²SCAN": -2.68, "HSE06": -2.66, "PBEsol": -2.7}], "agreement": {"margin": 0.1, "all methods": {"on_each_member's_sign": {"agree": 2, "disagree": 0}, "on_each_pair's_order": {"agree": 1, "disagree": 0}}, "HSE06 against r²SCAN": {"on_each_member's_sign": {"agree": 2, "disagree": 0}, "on_each_pair's_order": {"agree": 1, "disagree": 0}, "mean_difference": 0.005, "mean_absolute_difference_as_percent_of_the_mean_size": 0.5, "mean_absolute_difference_in_changes_between_members_as_percent_of_their_mean_size": 21.4}, "PBEsol against r²SCAN": {"on_each_member's_sign": {"agree": 2, "disagree": 0}, "on_each_pair's_order": {"agree": 1, "disagree": 0}, "mean_difference": -0.01, "mean_absolute_difference_as_percent_of_the_mean_size": 0.4, "mean_absolute_difference_in_changes_between_members_as_percent_of_their_mean_size": 14.3}}}, {"quantity": "Cl 2p3/2 binding energy from the clean face's vacuum level, in eV", "methods_and_checks": ["Plane-wave PAW DFT in VASP 6.6.1, as the difference of total energies with and without a core hole, corrected on a surface for the hole's periodic images. Each functional takes the same structure, which r²SCAN+rVV10 in our DFT code relaxed, mostly from a learned potential's proposal. Each element's binding energies are tied to one measured line, so the functionals' agreement on their size shows little, and it's their changes between members that test them. The runs have a frozen core, and on our test molecules r²SCAN's 2p shifts of Al, Si, P and S were on average 6 to 7% larger than all-electron PySCF's, by up to 0.6 eV, and some metals' were off by as large a share or more. A small shift whose initial- and final-state parts nearly cancel can be off by a larger one. A member with unlike atoms of an element gives the sort that its note names. Unless the quantity names an element, that atom can be of another element from one member to the next, as the one that binds comes first. Outside metals each face has its own zero, its vacuum level, so a change of binding energy between faces includes that of their potentials, and spectra wouldn't show it as it stands. Members can differ in their site and coverage, and their own records have the known errors."], "members": [{"member": "bare Si(100), with buckled dimers (p(2×2))", "note": "2p3/2 of Cl, bonded to Si of the surface; its sort is unchecked against measurements", "r²SCAN": 204.06, "HSE06": 204.0, "PBEsol": 203.99}, {"member": "Si(100)-(2×1), with one NH₂ and one H on each dimer, and every NH₂ on the same side of the row", "note": "2p3/2 of Cl, bonded to Si of the surface; its sort is unchecked against measurements", "r²SCAN": 203.43, "HSE06": 203.42, "PBEsol": 203.38}], "agreement": {"margin": 0.1, "all methods": {"on_each_member's_sign": {"agree": 2, "disagree": 0}, "on_each_pair's_order": {"agree": 1, "disagree": 0}}, "HSE06 against r²SCAN": {"on_each_member's_sign": {"agree": 2, "disagree": 0}, "on_each_pair's_order": {"agree": 1, "disagree": 0}, "mean_difference": -0.035, "mean_absolute_difference_as_percent_of_the_mean_size": 0.0, "mean_absolute_difference_in_changes_between_members_as_percent_of_their_mean_size": 7.9}, "PBEsol against r²SCAN": {"on_each_member's_sign": {"agree": 2, "disagree": 0}, "on_each_pair's_order": {"agree": 1, "disagree": 0}, "mean_difference": -0.06, "mean_absolute_difference_as_percent_of_the_mean_size": 0.0, "mean_absolute_difference_in_changes_between_members_as_percent_of_their_mean_size": 3.2}}}, {"quantity": "shift from free SiH2Cl2's Cl bonded to Si, in eV", "methods_and_checks": ["Plane-wave PAW DFT in VASP 6.6.1, as the difference of total energies with and without a core hole, corrected on a surface for the hole's periodic images. Each functional takes the same structure, which r²SCAN+rVV10 in our DFT code relaxed, mostly from a learned potential's proposal. Each element's binding energies are tied to one measured line, so the functionals' agreement on their size shows little, and it's their changes between members that test them. The runs have a frozen core, and on our test molecules r²SCAN's 2p shifts of Al, Si, P and S were on average 6 to 7% larger than all-electron PySCF's, by up to 0.6 eV, and some metals' were off by as large a share or more. A small shift whose initial- and final-state parts nearly cancel can be off by a larger one. A member with unlike atoms of an element gives the sort that its note names. Unless the quantity names an element, that atom can be of another element from one member to the next, as the one that binds comes first. Outside metals each face has its own zero, its vacuum level, so a change of binding energy between faces includes that of their potentials, and spectra wouldn't show it as it stands. Members can differ in their site and coverage, and their own records have the known errors."], "members": [{"member": "bare Si(100), with buckled dimers (p(2×2))", "note": "2p3/2 of Cl, bonded to Si of the surface; counted from free SiH2Cl2's Cl bonded to Si; its sort is unchecked against measurements", "r²SCAN": -2.4, "HSE06": -2.44, "PBEsol": -2.46}, {"member": "Si(100)-(2×1), with one NH₂ and one H on each dimer, and every NH₂ on the same side of the row", "note": "2p3/2 of Cl, bonded to Si of the surface; counted from free SiH2Cl2's Cl bonded to Si; its sort is unchecked against measurements", "r²SCAN": -3.03, "HSE06": -3.02, "PBEsol": -3.08}], "agreement": {"margin": 0.1, "all methods": {"on_each_member's_sign": {"agree": 2, "disagree": 0}, "on_each_pair's_order": {"agree": 1, "disagree": 0}}, "HSE06 against r²SCAN": {"on_each_member's_sign": {"agree": 2, "disagree": 0}, "on_each_pair's_order": {"agree": 1, "disagree": 0}, "mean_difference": -0.015, "mean_absolute_difference_as_percent_of_the_mean_size": 0.9, "mean_absolute_difference_in_changes_between_members_as_percent_of_their_mean_size": 7.9}, "PBEsol against r²SCAN": {"on_each_member's_sign": {"agree": 2, "disagree": 0}, "on_each_pair's_order": {"agree": 1, "disagree": 0}, "mean_difference": -0.055, "mean_absolute_difference_as_percent_of_the_mean_size": 2.0, "mean_absolute_difference_in_changes_between_members_as_percent_of_their_mean_size": 1.6}}}, {"quantity": "shift from the substrate's own line, of a surface atom that the species has changed, in eV", "methods_and_checks": ["Plane-wave PAW DFT in VASP 6.6.1, as the difference of total energies with and without a core hole, corrected on a surface for the hole's periodic images. Each functional takes the same structure, which r²SCAN+rVV10 in our DFT code relaxed, mostly from a learned potential's proposal. Each element's binding energies are tied to one measured line, so the functionals' agreement on their size shows little, and it's their changes between members that test them. The runs have a frozen core, and on our test molecules r²SCAN's 2p shifts of Al, Si, P and S were on average 6 to 7% larger than all-electron PySCF's, by up to 0.6 eV, and some metals' were off by as large a share or more. A small shift whose initial- and final-state parts nearly cancel can be off by a larger one. A member with unlike atoms of an element gives the sort that its note names. Unless the quantity names an element, that atom can be of another element from one member to the next, as the one that binds comes first. Outside metals each face has its own zero, its vacuum level, so a change of binding energy between faces includes that of their potentials, and spectra wouldn't show it as it stands. Members can differ in their site and coverage, and their own records have the known errors."], "members": [{"member": "bare Si(100), with buckled dimers (p(2×2))", "note": "2p3/2 of surface Si bonded to 3 Si, and to Cl of the species; its sort is unchecked against measurements", "r²SCAN": 0.86, "HSE06": 0.87, "PBEsol": 0.78}, {"member": "Si(100)-(2×1), with one NH₂ and one H on each dimer, and every NH₂ on the same side of the row", "note": "2p3/2 of surface Si bonded to 3 Si, and to Cl of the species; its sort is unchecked against measurements", "r²SCAN": 1.07, "HSE06": 1.09, "PBEsol": 0.97}], "agreement": {"margin": 0.1, "all methods": {"on_each_member's_sign": {"agree": 2, "disagree": 0}, "on_each_pair's_order": {"agree": 1, "disagree": 0}}, "HSE06 against r²SCAN": {"on_each_member's_sign": {"agree": 2, "disagree": 0}, "on_each_pair's_order": {"agree": 1, "disagree": 0}, "mean_difference": 0.015, "mean_absolute_difference_as_percent_of_the_mean_size": 1.6, "mean_absolute_difference_in_changes_between_members_as_percent_of_their_mean_size": 4.8}, "PBEsol against r²SCAN": {"on_each_member's_sign": {"agree": 2, "disagree": 0}, "on_each_pair's_order": {"agree": 1, "disagree": 0}, "mean_difference": -0.09, "mean_absolute_difference_as_percent_of_the_mean_size": 9.3, "mean_absolute_difference_in_changes_between_members_as_percent_of_their_mean_size": 9.5}}}]}